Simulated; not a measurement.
{"formula": "ScCoSb", "space_group": "P6_3mc", "property": "magnetic ground state among collinear orders", "method": {"name": "r²SCAN", "program": "dft", "known_error": "On metals of V to Ni other than oxides and halides in our tests, it told rightly whether a magnet has a net moment or is an antiferromagnet in 82 of 96, made strong magnets' net moments 14% too large on average, and gave moments to 13 of 22 that have no magnetic order. Its competing phases and elements may have used any of our builds. Put on one zero, their energies agreed within 0.13 meV per atom in nine of ten, but about one magnetic run in fifty ended in another state."}, "notes": ["The moments are spins alone, and a site's is that within a sphere whose radius is about 0.4 of its atom's shortest bond.", "The values with spin–orbit coupling rest on a further run, with no atom moved and the spins started along c. All the others leave it out.", "r²SCAN puts the magnetic metals Cr, Fe and Co too low in energy beside many of their compounds, so one that has been made can seem unstable, most of all where that element is among its competing phases.", "Plain r²SCAN's moments in the antiferromagnetic metals that we tested were about right where the measured ones are large, but 1 to 2 μB too high where those are about 2 μB or less. Plain r²SCAN also gives moments, small or large, to many metals that have no magnetic order."], "caution": "Some of these results are doubtful; see the notes after them.", "structure": {"cell": {"a": 4.328, "c": 6.721}, "sites": [["Sc", "2a", 0, 0, 0], ["Co", "2b", "1/3", "2/3", 0.1667], ["Sb", "2b", "1/3", "2/3", 0.7635]], "relaxed_in": "r²SCAN", "starting_structure": "a calculated one from the Open Quantum Materials Database"}, "values": {"magnetic_order": "antiferromagnetic", "kind_of_order_is_decided_in_this_method": true, "net_moment_μB_per_formula_unit": 0.0, "site_moments_μB": {"Sc": [0.06, -0.06], "Co": [1.14, -1.14]}, "with_spin_orbit": {"sizes_of_spin_moments_μB": {"Co": 1.13}}, "without_it_on_the_same_k_points": {"sizes_of_spin_moments_μB": {"Co": 1.14}}, "list_of_orders": [{"order": "the ground state's order (spins opposed in 2/3 of the Co–Co pairs at 4.20 Å and 2/3 at 4.33 Å)", "energy_meV_per_magnetic_atom": -11.2}, {"order": "spins opposed in half of the Co–Co pairs at 4.20 Å and 2/3 at 4.33 Å", "energy_meV_per_magnetic_atom": -1.5}, {"order": "parallel spins", "energy_meV_per_magnetic_atom": 0}, {"order": "spins opposed in 1/3 of the Co–Co pairs at 4.20 Å and 2/3 at 4.33 Å", "energy_meV_per_magnetic_atom": 3.7}, {"order": "spins opposed in all of the Co–Co pairs at 4.20 Å and none at 4.33 Å", "energy_meV_per_magnetic_atom": 28}]}, "ground_state": {"method": "r²SCAN", "program": "dft", "energy_above_hull_meV_per_atom": 120}, "notes_on_the_results": {"notes": ["By their coarse meshes of k-points, the list's energies can be several meV off.", "Another structure of this formula, one built by analogy with a form of ScCoP, in space group Pnma, lies 22 meV per atom below the crystal.", "Spins are opposed in 2/3 of the Co–Co pairs at 4.19 Å and in 2/3 at 4.33 Å. The spins form alternating (110) layers, 2.2 Å apart.", "This is the lowest state found from seven collinear starts. The list's distances and energies, per Co, are from rougher runs with fewer k-points, on the structure relaxed from parallel spins. With the two compared states relaxed and with the full k-points, this state lies 12.0 meV per Co below parallel spins. The list leaves out further states, from +15.3 up.", "In its magnetic order, a distortion shifts atoms by up to 0.01 Å, which is averaged out in the structure that is given."]}}